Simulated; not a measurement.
{"formula": "LaZn5", "space_group": "P6/mmm", "property": "Raman spectrum", "method": {"name": "harmonic modes at Γ, from force constants by perturbation theory in r²SCAN", "program": "The DFT code, with our own scripts for the modes and their symmetries", "known_error": "In our tests on 8 metals, half of 23 measured Raman lines were met within 2.1%, but three were 13 to 15% off."}, "notes": ["The lines' areas aren't calculated.", "The k-points can move a metal's low modes far: in our tests a denser mesh raised one by half in one metal, and made a large imaginary one real in another."], "caution": "Some of these results are doubtful; see the notes after them.", "values": {"lines_allowed_by_symmetry": 1, "strongest_line_cm-1": 136, "strongest_line_percent_of_area": null, "strongest_line_efficiency_1e-9_per_cm_per_sr": null, "total_efficiency_1e-9_per_cm_per_sr": null, "lines": [{"frequency_cm-1": 136, "symmetry": "E2g", "kinetic_energy_and_motion": "Zn 100%"}], "optical_modes_by_where_symmetry_allows_them": {"Raman": "E2g", "infrared": "2A2u + 3E1u", "neither Raman nor infrared": "B1g + B1u + B2u + E2u"}}, "structure": {"cell": {"a": 5.423, "c": 4.205}, "sites": [["La", "1a", 0, 0, 0], ["Zn", "2c", "1/3", "2/3", 0], ["Zn", "3g", 0.5, 0, 0.5]], "relaxed_in": "r²SCAN", "starting_structure": "a measured one from the Crystallography Open Database"}, "ground_state": {"method": "r²SCAN", "program": "dft", "energy_above_hull_meV_per_atom": 1, "magnetic_order": "none"}, "notes_on_the_results": {"notes": ["In r²SCAN the crystal has no gap, so any laser would be in resonance.", "A separate calculation of its harmonic spectrum, by frozen waves, found no imaginary mode at its own wavevectors.", "The remaining notes are on the crystal's structure and ground state.", "Learned potentials relaxed some other structures of this formula and put them higher, and DFT didn't calculate them, so one may still be lower."]}, "run_times": {"this_property": ["r²SCAN DFPT Γ-point phonons with their ground state (6 atoms, 972 k-points): 3.6 min on 16 vCPUs (AMD EPYC)."]}}